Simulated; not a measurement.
{"formula": "AgPdRhO4", "space_group": "Imma", "property": "effective masses", "method": {"name": "r²SCAN without spin–orbit coupling or phonons, as the bare bands' conductivity masses, averaged over each edge's carriers at 300 K", "program": "The DFT code and BoltzTraP2 26.3.1", "known_error": "We have no test on the edges of a gap that may lie between d levels, whose masses depend strongly on the functional."}, "notes": ["A carrier's mass is the harmonic mean over directions.", "The distance to the next band is the least at one k-point, among the states within 0.1 eV of the edge.", "Coordinates of k are in the reciprocal axes of the conventional cell.", "The remaining notes are on the crystal's structure and ground state.", "r²SCAN puts Cu's and Ag's filled d levels too high, so such a compound's gap is typically 0.8 to 1.5 eV too narrow, and can close."], "caution": "Some of these results are doubtful; see the notes after them.", "structure": {"cell": {"a": 6.246, "b": 6.291, "c": 8.769}, "sites": [["Ag", "4e", 0, 0.25, 0.6283], ["Pd", "4a", 0, 0, 0], ["Rh", "4c", 0.25, 0.25, 0.25], ["O", "8h", 0, 0.0427, 0.2299], ["O", "8i", 0.2096, 0.25, 0.0187]], "relaxed_in": "r²SCAN", "starting_structure": "a calculated one from the Alexandria database"}, "values": {"electron_mass_mₑ": 0.7, "electron_masses_by_direction_mₑ": {"along a": 0.61, "along c": 0.67, "along b": 0.89}, "electron_density_of_states_mass_mₑ": 0.68, "effective_density_of_conduction_states_at_300_K_per_cm3": 1.4e+19, "conduction_bottom_at": "zone-boundary point k = (0, 0, 1)", "distance_to_the_next_conduction_band_eV": 0.46, "hole_mass_mₑ": 2.1, "hole_masses_by_direction_mₑ": {"along c": 1.2, "along b": 2.1, "along a": 6.1}, "hole_density_of_states_mass_mₑ": 4.3, "effective_density_of_valence_states_at_300_K_per_cm3": 2.3e+20, "valence_top_at": "near k = (0.04, 0.7, 0)", "distance_to_the_next_valence_band_eV": 0.0}, "ground_state": {"method": "r²SCAN", "program": "dft", "energy_above_hull_meV_per_atom": 43, "magnetic_order": "none"}, "notes_on_the_results": {"notes": ["The gap of these bands, 0.27 eV, is well under HSE06's with spin–orbit coupling, 1.20, but HSE06 can overstate the gaps of such compounds, so either may be the nearer."]}, "run_times": {"this_property": ["r²SCAN single point with band energies, 3 runs (14 atoms, 5×5×5 k-mesh): from 9 s (bands at 1 k-point) to 14 s (bands at 58 k-points) on 4 vCPUs (AMD EPYC), summing to 34 s.", "r²SCAN single point with band energies, 4 runs (14 atoms, 5×5×5 k-mesh): from 10 s (bands at 252 k-points) to 21 s (bands at 320 k-points) on 16 vCPUs, summing to 61 s.", "BoltzTraP2, band interpolation and Boltzmann transport (14 atoms, 6 bands, 571 irreducible k-points): 23 s on 4 vCPUs (AMD EPYC).", "Together these used 20 vCPU-minutes."]}}